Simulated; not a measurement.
{"material": "amorphous SiO₂/largely crystalline HfO₂ with an oxide layer of 75% Li and 25% V", "family": "dipole layers between amorphous silica and largely crystalline hafnia", "design": {"dopant": "V", "codopant": "Li", "share": 75}, "added_cations_1e14_per_cm2": {"Li": 5.44, "V": 1.81}, "method": "Learned potentials made this structure. NEP89 quenched the two films, and PET-MAD relaxed them, and then, with every mass set to 25 u, melted the middle of the stack at 5000 K, held it at 3200 K for 4.5 ps, cooled it to 1400 K in 9 ps and then to 100 K, and relaxed it. r²SCAN at 500 eV (PAW, Γ point, dipole correction) then relaxed it for up to 12 steps, towards 0.12 eV/Å. Atoms tagged 0 stayed where the potentials put them, and those tagged 2 moved as one body. The undoped stacks' and crystalline oxides' values were calculated beforehand in the DFT code, with the same PAW files. A threshold shift is the vacuum step of a blank, which is the same stack with a layer of HfO₂, less this stack's.", "check_against_measurements": "This method missed its check: for six elements, differences between mean shifts were 0.32 V off, where 0.25 was allowed and predicting no change gives 0.44. That supports a large change's direction, and not its size. The other quantities are unchecked. No measured shift was compared for Li. No measured shift was compared for V.", "limits": "There is no silicon channel, gate metal or fixed charge, and the layer was put at the interface by hand. The potentials have no explicit long-range electrostatics. PET-MAD's energies favour large dipoles more than r²SCAN's do, so it probably exaggerates differences between layers. The slab's free faces can set its gap. The melt's height is fixed by an assumed volume for each oxide, which the added thickness mostly repeats.", "note": "This is one small glass. Its step scatters from glass to glass by 0.6 to 1.2 V, depending on the layer, so only the mean of many is a prediction. A state's shares are as the DFT code divides it among the atoms, and another division would give other shares.", "zero_of_the_shifts": "The blank only adds HfO₂ to HfO₂, which should shift nothing, yet its vacuum step lies 0.26 ± 0.05 V from that of the stack with no layer, for an unknown cause. So the zero of these shifts is unsure by about that much, and those from the blank were mostly more negative than the measured ones.", "threshold_shift_of_all_cells_V": {"mean": -0.813, "standard_error": 0.087, "cells": 126, "mean_from_the_stack_with_no_layer": -0.547}, "r2SCAN": {"vacuum_step_hafnia_less_silica_eV": -1.376, "slab_gap_eV": 2.18, "highest_filled_state_shares": {"O": 0.94, "Si": 0.03, "Hf": 0.0, "V": 0.0, "Li": 0.03}, "lowest_empty_state_shares": {"O": 0.3, "Si": 0.01, "Hf": 0.02, "V": 0.68, "Li": 0.0}, "threshold_shift_V": -0.25, "largest_force_left_eV_per_angstrom": 0.095, "dopants": {"Li": {"effective_coordination_number": 3.03, "oxygen_bond_angstrom": 1.963, "share_of_its_oxygens_on_Si": 0.53, "share_of_its_oxygens_on_Hf": 0.35}, "V": {"effective_coordination_number": 3.68, "oxygen_bond_angstrom": 1.71, "share_of_its_oxygens_on_Si": 0.38, "share_of_its_oxygens_on_Hf": 0.25}}, "Si_O_Si_bridges": 44, "oxygens_on_one_Si": 8, "O_O_bonds": 0}, "structure_from_the_learned_potentials": {"cell_angstrom": [10.5, 10.5, 28.0], "elements": "O O O Si O Si Si Si O O O O O O Si O Si Si O O O O O O Si O Si O O Si Si Si O Si O O O Si Si O O O O O O O O Si O O O Si O Si O O O O O O Si O Si O Si O Si O Si O Si O O O O O O O Hf O O O O O O Hf Hf Hf O Hf O Hf O O Hf O O O O O O O O O O Hf O O Hf O O O O Hf O Hf Hf O O O O Hf O Hf O O Hf O O O Hf Hf O O Hf Hf Hf Hf O Hf Hf O O Hf V O O O Li Li Li V O O O O Li O Li Li", "tags": "1010001111111110011110001100010101011111001110111010111000000010011100001121121121221222111112221212112112221122111122222121122111112122222122211111111111111111", "positions_angstrom": [[3.368, 8.886, 10.387], [4.009, 0.845, 5.754], [1.411, 2.308, 12.242], [4.506, 9.771, 5.869], [3.148, 3.468, 6.222], [2.521, 4.906, 6.818], [3.566, 5.102, 9.761], [9.192, 2.926, 9.28], [4.847, 10.25, 12.297], [9.29, 5.176, 12.592], [9.172, 4.466, 15.312], [8.258, 0.457, 11.466], [2.714, 6.184, 10.579], [7.718, 7.315, 13.16], [4.956, 1.422, 12.202], [4.399, 2.02, 8.114], [7.486, 9.611, 6.061], [3.698, 2.119, 9.631], [3.923, 2.274, 13.104], [2.414, 1.198, 10.023], [5.431, 7.781, 11.441], [7.993, 0.663, 5.919], [10.472, 0.589, 6.304], [8.596, 8.468, 5.646], [4.82, 9.242, 11.006], [7.437, 6.261, 10.779], [9.773, 7.464, 6.202], [3.448, 8.718, 5.158], [9.188, 4.302, 8.332], [2.279, 2.202, 13.693], [3.411, 1.947, 6.817], [7.934, 5.945, 12.326], [0.634, 7.739, 5.313], [1.06, 1.564, 10.861], [2.069, 1.305, 7.475], [0.342, 0.174, 11.255], [9.575, 9.101, 12.87], [8.498, 8.504, 13.951], [2.341, 7.729, 10.921], [8.081, 2.888, 10.478], [2.666, 6.396, 6.11], [0.243, 10.16, 8.699], [9.16, 8.864, 10.206], [3.182, 3.585, 10.103], [2.406, 7.898, 12.531], [9.349, 5.873, 6.129], [5.76, 9.807, 9.812], [9.454, 9.878, 11.473], [1.006, 7.94, 10.053], [8.902, 1.745, 8.198], [4.875, 1.707, 10.618], [9.834, 4.478, 6.843], [5.102, 5.345, 10.214], [7.909, 1.978, 11.842], [0.122, 2.586, 9.983], [1.863, 9.152, 6.998], [10.144, 7.732, 7.779], [6.03, 9.548, 5.288], [9.42, 3.087, 6.038], [0.948, 4.583, 6.992], [9.185, 1.55, 6.597], [3.348, 5.159, 8.175], [5.967, 6.707, 10.285], [7.209, 9.273, 7.623], [2.166, 7.961, 5.884], [6.438, 1.952, 12.516], [10.37, 8.629, 9.143], [6.852, 4.913, 13.084], [1.078, 0.036, 7.359], [4.611, 9.432, 7.467], [5.838, 8.989, 8.421], [5.655, 7.423, 8.81], [8.812, 2.578, 13.067], [3.571, 5.759, 13.972], [1.664, 4.352, 22.79], [5.735, 2.58, 17.316], [8.257, 7.647, 18.338], [4.103, 0.842, 22.84], [9.776, 0.863, 17.667], [0.523, 4.294, 19.097], [1.7, 2.605, 20.833], [8.213, 4.564, 18.408], [1.663, 0.852, 22.786], [6.916, 7.846, 22.79], [0.615, 9.693, 17.13], [5.541, 4.346, 21.316], [0.293, 4.348, 21.314], [8.209, 6.095, 22.414], [3.079, 4.328, 19.139], [7.184, 2.621, 18.675], [0.568, 0.82, 19.212], [1.773, 6.03, 18.593], [3.292, 2.584, 17.217], [4.106, 4.344, 22.84], [5.541, 0.844, 21.317], [9.354, 0.847, 22.842], [3.305, 9.776, 17.062], [1.702, 9.596, 20.832], [9.312, 7.92, 15.24], [9.357, 4.346, 22.84], [0.586, 7.896, 19.096], [3.072, 7.739, 18.516], [9.672, 2.599, 21.024], [4.421, 8.108, 15.059], [5.799, 4.354, 19.202], [8.207, 9.594, 22.416], [9.677, 9.6, 21.026], [4.424, 2.594, 21.027], [7.193, 9.594, 18.698], [8.314, 0.845, 19.101], [6.951, 6.097, 20.831], [9.675, 6.097, 21.021], [8.56, 9.812, 17.122], [4.381, 4.305, 17.627], [5.807, 7.952, 19.122], [9.797, 4.143, 17.192], [8.206, 2.596, 22.417], [4.426, 9.593, 21.024], [6.952, 9.591, 20.833], [6.916, 4.348, 22.787], [1.665, 7.845, 22.784], [4.454, 0.918, 17.635], [1.702, 6.093, 20.828], [9.862, 8.013, 17.098], [6.892, 3.21, 14.927], [4.426, 6.094, 21.024], [0.29, 0.85, 21.317], [5.804, 0.8, 19.177], [3.063, 0.825, 19.064], [5.565, 6.13, 17.234], [1.961, 9.522, 18.693], [1.906, 2.605, 18.745], [9.357, 7.845, 22.837], [8.549, 2.405, 17.156], [0.293, 7.846, 21.312], [5.544, 7.844, 21.317], [2.957, 6.094, 22.412], [2.956, 2.596, 22.415], [4.106, 7.844, 22.841], [6.935, 6.145, 18.727], [2.957, 9.593, 22.414], [6.949, 2.595, 20.834], [6.913, 0.845, 22.787], [4.553, 8.042, 17.118], [3.067, 7.327, 14.128], [1.803, 3.578, 14.341], [0.546, 2.508, 17.215], [5.84, 9.722, 17.136], [2.185, 5.087, 15.234], [4.976, 4.406, 13.412], [0.294, 3.978, 13.024], [8.06, 3.889, 14.082], [1.822, 7.407, 15.182], [2.93, 5.545, 16.966], [0.149, 6.077, 17.234], [7.355, 9.54, 14.325], [7.226, 10.349, 15.836], [2.159, 0.852, 14.489], [1.956, 9.97, 15.546], [5.768, 8.848, 13.762]]}, "structure_after_r2SCAN": {"cell_angstrom": [10.5, 10.5, 28.0], "elements": "O O O Si O Si Si Si O O O O O O Si O Si Si O O O O O O Si O Si O O Si Si Si O Si O O O Si Si O O O O O O O O Si O O O Si O Si O O O O O O Si O Si O Si O Si O Si O Si O O O O O O O Hf O O O O O O Hf Hf Hf O Hf O Hf O O Hf O O O O O O O O O O Hf O O Hf O O O O Hf O Hf Hf O O O O Hf O Hf O O Hf O O O Hf Hf O O Hf Hf Hf Hf O Hf Hf O O Hf V O O O Li Li Li V O O O O Li O Li Li", "tags": "1010001111111110011110001100010101011111001110111010111000000010011100001121121121221222111112221212112112221122111122222121122111112122222122211111111111111111", "positions_angstrom": [[3.432, 8.834, 10.298], [4.009, 0.845, 5.754], [1.425, 2.341, 12.202], [4.506, 9.771, 5.869], [3.148, 3.468, 6.222], [2.521, 4.906, 6.818], [3.589, 5.092, 9.756], [9.2, 2.926, 9.273], [4.808, 10.236, 12.251], [9.425, 5.148, 12.341], [9.095, 4.558, 15.146], [8.313, 0.446, 11.486], [2.729, 6.173, 10.561], [7.865, 7.29, 12.926], [4.954, 1.391, 12.181], [4.399, 2.02, 8.114], [7.486, 9.611, 6.061], [3.729, 2.122, 9.629], [3.93, 2.251, 13.087], [2.453, 1.193, 10.016], [5.492, 7.766, 11.438], [7.993, 0.663, 5.919], [10.472, 0.589, 6.304], [8.596, 8.468, 5.646], [4.844, 9.223, 10.981], [7.516, 6.272, 10.574], [9.773, 7.464, 6.202], [3.448, 8.718, 5.158], [9.188, 4.302, 8.332], [2.281, 2.203, 13.657], [3.411, 1.947, 6.817], [8.084, 5.922, 12.084], [0.634, 7.739, 5.313], [1.094, 1.586, 10.824], [2.069, 1.305, 7.475], [0.396, 0.192, 11.216], [9.732, 9.105, 12.836], [8.606, 8.441, 13.804], [2.373, 7.724, 10.855], [8.094, 2.868, 10.478], [2.666, 6.396, 6.11], [0.243, 10.16, 8.699], [9.187, 8.863, 10.21], [3.205, 3.581, 10.107], [2.449, 7.942, 12.456], [9.349, 5.873, 6.129], [5.8, 9.805, 9.812], [9.525, 9.89, 11.45], [1.031, 7.936, 10.014], [8.902, 1.745, 8.198], [4.917, 1.722, 10.604], [9.834, 4.478, 6.843], [5.128, 5.338, 10.2], [7.91, 1.954, 11.836], [0.148, 2.592, 9.942], [1.863, 9.152, 6.998], [10.144, 7.732, 7.779], [6.03, 9.548, 5.288], [9.42, 3.087, 6.038], [0.948, 4.583, 6.992], [9.185, 1.55, 6.597], [3.348, 5.159, 8.175], [6.001, 6.692, 10.243], [7.209, 9.273, 7.623], [2.166, 7.961, 5.884], [6.442, 1.895, 12.515], [10.379, 8.628, 9.131], [6.934, 4.954, 12.818], [1.078, 0.036, 7.359], [4.611, 9.432, 7.467], [5.838, 8.989, 8.421], [5.655, 7.423, 8.81], [8.766, 2.595, 13.078], [3.605, 5.729, 13.819], [1.539, 4.288, 22.544], [5.64, 2.488, 17.053], [8.136, 7.581, 18.158], [3.978, 0.779, 22.594], [9.657, 0.806, 17.42], [0.405, 4.222, 18.869], [1.574, 2.541, 20.588], [8.109, 4.506, 18.201], [1.538, 0.788, 22.541], [6.791, 7.782, 22.545], [0.51, 9.635, 16.905], [5.416, 4.282, 21.071], [0.167, 4.285, 21.069], [8.084, 6.031, 22.169], [2.961, 4.263, 18.894], [7.064, 2.554, 18.419], [0.443, 0.764, 18.969], [1.698, 5.972, 18.373], [3.19, 2.523, 16.994], [3.981, 4.281, 22.595], [5.415, 0.78, 21.072], [9.228, 0.784, 22.597], [3.216, 9.668, 16.842], [1.576, 9.533, 20.587], [9.344, 7.79, 15.086], [9.231, 4.283, 22.594], [0.459, 7.848, 18.873], [2.952, 7.679, 18.345], [9.547, 2.536, 20.779], [4.588, 8.021, 14.844], [5.678, 4.276, 18.954], [8.082, 9.531, 22.17], [9.552, 9.536, 20.781], [4.299, 2.531, 20.781], [7.07, 9.534, 18.461], [8.194, 0.794, 18.85], [6.826, 6.034, 20.586], [9.55, 6.033, 20.776], [8.456, 9.724, 16.914], [4.278, 4.232, 17.384], [5.664, 7.882, 18.865], [9.71, 4.097, 17.018], [8.081, 2.533, 22.172], [4.3, 9.53, 20.779], [6.827, 9.527, 20.588], [6.79, 4.285, 22.542], [1.54, 7.782, 22.538], [4.336, 0.837, 17.371], [1.576, 6.03, 20.582], [9.773, 7.95, 16.971], [6.678, 3.485, 14.775], [4.301, 6.031, 20.779], [0.164, 0.786, 21.071], [5.678, 0.736, 18.929], [2.949, 0.757, 18.81], [5.495, 6.044, 16.988], [1.856, 9.469, 18.452], [1.796, 2.531, 18.499], [9.232, 7.781, 22.591], [8.447, 2.372, 16.918], [0.167, 7.782, 21.066], [5.419, 7.78, 21.072], [2.831, 6.03, 22.167], [2.83, 2.532, 22.17], [3.98, 7.78, 22.595], [6.829, 6.07, 18.49], [2.832, 9.529, 22.169], [6.824, 2.531, 20.589], [6.787, 0.782, 22.542], [4.448, 7.941, 16.931], [3.185, 7.32, 13.99], [1.804, 3.581, 14.305], [0.438, 2.452, 16.983], [5.74, 9.64, 16.907], [2.124, 5.172, 15.053], [5.096, 4.342, 13.435], [0.347, 3.972, 12.922], [7.982, 3.958, 13.964], [1.999, 7.48, 15.119], [2.891, 5.546, 16.766], [0.096, 6.017, 17.032], [7.406, 9.424, 14.116], [7.071, 10.154, 15.622], [2.138, 0.838, 14.425], [1.817, 9.821, 15.275], [6.057, 8.317, 13.46]]}, "run_times": ["melt and quench of 2 cells with the learned potential PET-MAD, 64 runs (160 atoms): 2,052 to 5,844 s each on 4 vCPUs (AMD EPYC, Intel Xeon).", "r²SCAN relaxation, 127 runs (160 atoms): 99 to 671 s each on 16 vCPUs (AMD EPYC, Intel Xeon).", "HSE06 single point, 4 runs (160 atoms): 463 to 882 s each on 16 vCPUs (AMD EPYC, Intel Xeon)."]}